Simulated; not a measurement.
{"formula": "CoZr6Cl15", "space_group": "Im-3m", "property": "elastic stiffness", "method": {"name": "r²SCAN, from the stresses under strains of about 1% with the atoms relaxed, at 0 K", "program": "dft", "known_error": "In our tests of r²SCAN on semiconductors and insulators without moments, the bulk modulus was typically 6% from the measured one (167 crystals), and the shear modulus 4%, mostly too high (57)."}, "notes": ["The constants are the independent ones, in Voigt's notation.", "The first three moduli are a polycrystal's, as Hill's means of Reuss's and Voigt's bounds, and they give the sound speeds and the Debye temperature. The hydrostatic bulk modulus is a single crystal's, in the limit of zero pressure. The minimum conductivity is Cahill's estimate of what vibrations alone would carry in the same solid fully disordered, at high temperature, and isn't the crystal's.", "An elastically stable crystal can still have unstable vibrations.", "The remaining notes are on the crystal's structure and ground state.", "The gap of a halide in r²SCAN is typically 25 to 35% too narrow, by our tests."], "values": {"bulk_modulus_GPa": 33.0, "shear_modulus_GPa": 21.1, "young_modulus_GPa": 52.2, "poisson_ratio": 0.24, "elastically_stable": true, "elastic_constants_GPa": {"C11": 73.3, "C12": 12.8, "C44": 16.5}, "density_g_per_cm3": 3.49, "hydrostatic_bulk_modulus_GPa": 33.0, "bulk_modulus_bounds_GPa": [33.0, 33.0], "shear_modulus_bounds_GPa": [20.2, 22.0], "universal_anisotropy_index": 0.45, "bulk_over_shear_modulus": 1.56, "young_moduli_along_x_y_z_GPa": [69.5, 69.5, 69.5], "linear_compressibilities_along_x_y_z_per_TPa": [10.1, 10.1, 10.1], "longitudinal_sound_speed_km_per_s": 4.18, "transverse_sound_speed_km_per_s": 2.46, "mean_sound_speed_km_per_s": 2.72, "debye_temperature_K": 279, "minimum_lattice_thermal_conductivity_W_per_m_K": 0.6}, "structure": {"cell": {"a": 10.266}, "sites": [["Co", "2a", 0, 0, 0], ["Zr", "12e", 0.2392, 0, 0], ["Cl", "6b", 0, 0.5, 0.5], ["Cl", "24h", 0, 0.2476, 0.2476]], "relaxed_in": "r²SCAN", "starting_structure": "a calculated one from the Materials Project"}, "ground_state": {"method": "r²SCAN", "program": "dft", "energy_above_hull_meV_per_atom": 0, "magnetic_order": "none"}, "run_times": {"this_property": ["r²SCAN relaxation in a fixed cell for the elastic constants, 2 runs (22 atoms, 32 k-points, 4 steps): 20 to 23 s each on 16 vCPUs (AMD EPYC).", "r²SCAN relaxation in a fixed cell for the elastic constants (22 atoms, 32 k-points, 1 step): 17 s on 4 vCPUs (AMD EPYC).", "Together these used 13 vCPU-minutes."]}}